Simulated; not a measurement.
{"formula": "CaH2", "space_group": "Pnma", "property": "point defect", "of": {"defect": "In on Ca's site"}, "method": {"name": "HSE06 supercell at one k-point, with the atoms held where r²SCAN left them after a search in PBEsol, and corrected for its size", "program": "VASP 6.6.1, with our DFT code for the band gap and the permittivities, and pydefect 0.10.1 for the correction"}, "notes": ["Charges from +1 to −1 were calculated, in a supercell of 72 atoms whose images lie 9.6 Å apart. There, at one mean-value k-point, away from Γ, VASP relaxed twelve defect structures with PBEsol, and then, with r²SCAN, the best at each charge that the defect held. A relaxation stops, often at its first step in the second functional, once it is predicted to gain under 4 meV more in the first or 8 meV in the second, and that gain is counted. One that runs out of steps may have up to 50 meV left. The size correction (after Kumagai and Oba) uses a static permittivity of 10.5 to 11.1 by axis.", "Only the nearest neighbours are listed, so longer bonds may be left out.", "The remaining notes are on the crystal's structure and ground state.", "The gap in r²SCAN is typically 20 to 30% too narrow, by our tests."], "caution": "Some of these results are doubtful; see the notes after them.", "structure": {"cell": {"a": 5.888, "b": 3.555, "c": 6.759}, "sites": [["Ca", "4c", 0.2392, 0.25, 0.1111], ["H", "4c", 0.3557, 0.25, 0.4278], ["H", "4c", 0.4737, 0.25, 0.8238]], "relaxed_in": "r²SCAN", "starting_structure": "a measured one from the Crystallography Open Database"}, "values": {"host_band_gap_eV": 4.05, "stable_charges": [1, -1], "transition_levels": [{"charges": "+1/-1", "above_valence_band_eV": 2.47, "below_conduction_band_eV": 1.58}]}, "ground_state": {"method": "r²SCAN", "program": "our DFT code", "energy_above_hull_meV_per_atom": 0, "magnetic_order": "none"}, "notes_on_the_results": {"notes": ["VASP then ran HSE06 on three of the defect's structures and on the perfect cell, with the atoms held. Those are the states that were stable in r²SCAN or might become so, and the hybrid hasn't tested any other charge. The valence-band top is the perfect cell's highest level, moved by r²SCAN's step from its k-point to the true top, and the gap of 4.1 eV is HSE06's by our DFT code.", "As the Fermi level rises through the gap, the defect's charge goes from +1 to −1. (+1/−1) lies 2.47 eV above the valence-band top and 1.58 eV below the conduction-band bottom. It takes more than one electron at once (negative U), and there the charge 0 lies 0.13 eV higher.", "Counting from the valence-band top, the study from r²SCAN's energies, in the same gap, has (+1/−1) at 2.42 eV.", "At a charge of +1, it has 5 H at 1.81 to 2.01 Å, where Ca had 9 H at 2.24 to 2.61 Å (of which 4 H are now 2.73 to 3.01 Å away), and lies 0.3 Å off the site, and one H atom has moved 0.8 Å towards the defect's site. At a charge of −1, it has 5 H at 2.20 to 2.65 Å, where Ca had 9 H at 2.24 to 2.61 Å (of which 4 H are now 2.82 to 2.91 Å away).", "HSE06 often makes so wide a gap too narrow, by a few tenths of an eV or, in the widest, by over 2 eV, so levels may lie further from one edge or both than is given, and one just inside the true gap may be missed.", "The remaining notes are on the crystal's structure and ground state.", "Only estimates put some other structures of this formula higher, so one may still be lower. They rest partly on a stored DFT result in VASP's r²SCAN, shifted by a fit to the scale of our DFT code's r²SCAN, and partly on a structure that a learned potential relaxed, and DFT didn't."], "on_the_method": {"known_error": "Twenty donors' levels were 0.13 eV from measured ones on average, but the eight deeper than 0.1 eV were 0.3 off and the worst 1.2."}}, "run_times": {"this_property": ["Our DFT code, r²SCAN single point (12 atoms, 60 k-points): 5 s on 4 vCPUs (AMD EPYC).", "Our DFT code, HSE06 single point with band energies (12 atoms, 54 k-points, bands at 5 k-points): 27 s on 16 vCPUs (AMD EPYC).", "Our DFT code, r²SCAN single point with band energies (12 atoms, 160 k-points, bands at 4 k-points): 8 s on 4 vCPUs (AMD EPYC).", "Our DFT code, r²SCAN DFPT Γ-point phonons, permittivity and Born charges with their ground state (12 atoms, 60 k-points, further k-points of its own for the field's response): 12 s on 16 vCPUs (AMD EPYC).", "pydefect, finite-size charge corrections, 12 runs: 2 to 4 s each on 4 vCPUs, summing to 35 s.", "Its runs, timed or not, include those on the perfect crystal, and the semilocal search for the defect's structures."]}}